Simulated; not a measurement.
{"formula": "VPd2", "space_group": "Immm", "property": "vacancy", "of": {"defect": "Pd vacancy", "charge": 0}, "method": {"name": "r²SCAN supercell, relaxed in a fixed cell", "program": "dft", "known_error": "In 25 pure metals the vacancy's energy was 0.3 eV from the measured one on average and up to 1.1 eV off; no alloy or metallic compound was checked, and of magnetic compounds only two oxides, whose O vacancies were 0.3 and 0.9 eV too high."}, "notes": ["It is in an antiferromagnetic supercell of 48 atoms that repeats every 9.4 Å.", "In the compound the chemical potential of Pd is at most its element's, and wherever it is lower, the vacancy costs less by as much.", "The remaining notes are on the crystal's structure and ground state.", "r²SCAN can give a metal moments that are too large, or that the real one lacks, and can choose the wrong order.", "r²SCAN's large moments on V made several metals' volumes over 5% too large in our tests."], "caution": "The crystal's structure or ground state is in some doubt; see the notes after the results.", "values": {"formation_energy_with_its_atom_put_in_its_element_eV": 2.02, "the_same_with_no_atom_moved_eV": 2.17, "element_as": "fcc Pd (space group Fm-3m, ferromagnetic in r²SCAN, unlike the real metal; the moments lower it by about 10 meV per atom)", "change_of_net_moment_muB": 0.2}, "structure": {"cell": {"a": 2.747, "b": 3.805, "c": 8.283}, "sites": [["V", "2a", 0, 0, 0], ["Pd", "4i", 0, 0, 0.3367]], "relaxed_in": "r²SCAN", "starting_structure": "a measured one from the Crystallography Open Database"}, "ground_state": {"method": "r²SCAN", "program": "dft", "energy_above_hull_meV_per_atom": 0, "magnetic_order": "antiferromagnetic"}, "notes_on_the_results": {"notes": ["Relaxing moves the nearest atoms: 5 V by under 0.01 Å on average; 7 Pd by 0.02 to 0.15 Å inwards.", "A learned potential (PET-OMat) gave DFT its first guess, and found no other low minimum by pushing the atoms around this vacancy.", "The remaining notes are on the crystal's structure and ground state.", "Learned potentials relaxed some other structures of this formula and put them higher, and DFT didn't calculate them, so one may still be lower.", "In its magnetic order, a distortion strains the crystal by up to 0.3%, which is averaged out in the structure that is given."]}, "run_times": {"this_property": ["The learned potential PET-OMat, relaxations of a supercell with a vacancy (47 atoms, 1 defect position): 27 s on 16 vCPUs (AMD EPYC).", "r²SCAN relaxation in a fixed cell, 2 runs (3×3×3 k-mesh, spin-polarised, 4 steps): 1.9 min (48 atoms) and 1.9 min (47 atoms) on 16 vCPUs (AMD EPYC).", "r²SCAN single point, 3 runs (spin-polarised): from 14 s (6 atoms, 12×12×12 k-mesh) to 6.4 min (47 atoms, 6×6×6 k-mesh) on 16 vCPUs (AMD EPYC), summing to 7.8 min.", "r²SCAN single point (6 atoms, 6×6×6 k-mesh, spin-polarised): 10 s on 4 vCPUs (AMD EPYC).", "Together these used 3.2 vCPU-hours.", "Its runs, timed or not, include those on the perfect crystal, but not any shared ones behind its element's energy."]}}